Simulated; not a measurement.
{"formula": "CuTaO3", "space_group": "C2/m", "property": "surface energy and band edges", "of": {"face": "(1 1 0)", "termination": "O, with O at 0.39 Å and Cu at 0.55 Å beneath it as cut"}, "method": {"name": "r²SCAN on a slab, with HSE06 for the band edges that are marked so", "program": "dft", "known_error": "In our tests on ten faces, ionisation energies were on average 0.4 eV off in HSE06 and 0.8 in r²SCAN, and up to 1.1 and 1.7 too low (MgO), and seven faces' affinities 0.3 and 0.4 eV off on average, and up to 0.9 and 1.2; the surface energy is untested."}, "notes": ["The band edges are the crystal's own, and leave out the face's states in the gap.", "The cut breaks 9.3 Ta–O (2.05 to 2.14 Å) bonds per nm², for the two new faces together.", "The slab is bare and stoichiometric. A learned potential (PET-OMat) chose its cut and starting positions, from which r²SCAN relaxed it, with its middle held. A reconstruction may have been missed.", "The values leave out spin–orbit coupling.", "The remaining notes are on the crystal's structure and ground state.", "r²SCAN binds monovalent Cu in oxides too weakly against divalent Cu and the metal, by about 0.1 eV for each Cu atom in our test against measurement. So it makes Cu₂O unstable against CuO and Cu, though the real one is stable.", "r²SCAN puts Cu's and Ag's filled d levels too high, so such a compound's gap is typically 0.8 to 1.5 eV too narrow, and can close."], "caution": "The crystal's structure or ground state is in some doubt; see the notes after the results.", "values": {"surface_energy_J_per_m2": 0.75, "ionisation_energy_eV": 5.92, "electron_affinity_eV": 4.13, "ionisation_energy_hse06_eV": 6.74, "electron_affinity_hse06_eV": 3.86, "gap_at_face_eV": 0.9, "filled_surface_states_above_valence_top_eV": 0.89, "tensile_surface_stress_averaged_over_directions_N_per_m": 0.8, "outer_atoms_move_out_from_slab_middle_A": {"O": 0.11}}, "structure": {"cell": {"a": 9.523, "b": 8.534, "c": 6.762, "beta": 90.21}, "sites": [["Cu", "4g", 0, 0.1542, 0], ["Cu", "4i", 0.2187, 0, 0.2034], ["Ta", "4h", 0, 0.2005, 0.5], ["Ta", "4i", 0.252, 0, 0.7294], ["O", "4i", 0.1287, 0, 0.4431], ["O", "4i", 0.3185, 0, 0.9793], ["O", "8j", 0.0958, 0.1631, 0.7588], ["O", "8j", 0.1312, 0.3386, 0.3915]], "relaxed_in": "r²SCAN", "starting_structure": "a calculated one from the Materials Project", "slab": {"atoms": 60, "thickness_A": 19.1, "surface_cell": {"a": 6.39, "b": 6.76, "gamma": 90.2}}}, "ground_state": {"method": "r²SCAN", "program": "dft", "energy_above_hull_meV_per_atom": 42, "magnetic_order": "none"}, "notes_on_the_results": {"notes": ["The remaining notes are on the crystal's structure and ground state.", "Learned potentials relaxed some other structures of this formula and put them higher, and DFT didn't calculate them, so one may still be lower."]}, "run_times": {"this_property": ["The learned potential PET-OMat, first guess at the structure, which DFT may not use (20 atoms): 9 s on 4 vCPUs (Intel Xeon).", "The learned potential PET-OMat, screening and relaxations of candidate slabs, 4 runs: from 3.2 min (at most 128 atoms, 1 face) to 13 min (at most 128 atoms, 14 faces) on 16 vCPUs, summing to 31 min.", "r²SCAN relaxation in a fixed cell (40 atoms, 9 k-points, cell with vacuum, 6 steps): 53 s on 4 vCPUs (AMD EPYC).", "r²SCAN relaxation in a fixed cell (60 atoms, 9 k-points, cell with vacuum, 7 steps): 5 s on one H100 GPU.", "r²SCAN relaxation in a fixed cell, 2 runs (6 k-points, cell with vacuum): 71 s (80 atoms, 8 steps) and 96 s (120 atoms, 7 steps) on 16 vCPUs.", "r²SCAN single point, 6 runs: from 12 s (20 atoms, 48 k-points) to 99 s (80 atoms, 8 k-points, cell with vacuum) on 4 vCPUs, summing to 4.4 min.", "r²SCAN single point (60 atoms, 25 k-points, cell with vacuum): 40 s on 16 vCPUs (AMD EPYC).", "r²SCAN single point (120 atoms, 8 k-points, cell with vacuum): 5 s on one H100 GPU.", "r²SCAN single point with band energies (60 atoms, 25 k-points, bands at 20 k-points, cell with vacuum): 5 s on one H100 GPU.", "r²SCAN single point with band energies (120 atoms, 8 k-points, bands at 17 k-points, cell with vacuum): 1.7 min on 16 vCPUs (AMD EPYC).", "r²SCAN single point with band energies (20 atoms, 30 k-points, bands at 1 k-point): 9 s on 4 vCPUs (AMD EPYC).", "HSE06 single point with band energies (20 atoms, 45 k-points, bands at 4 k-points): 42 s on 16 vCPUs (AMD EPYC).", "r²SCAN single point with band energies (20 atoms, 45 k-points, bands at 1 k-point): 18 s on 4 vCPUs (Intel Xeon).", "r²SCAN single point with band energies (100 atoms, 12 k-points, bands at 17 k-points, cell with vacuum): 92 s on 16 vCPUs (AMD EPYC).", "r²SCAN single point, 5 runs (cell with vacuum): from 9 s (60 atoms, 4 k-points) to 44 s (100 atoms, 12 k-points) on 16 vCPUs, summing to 1.8 min.", "HSE06 single point, 3 runs (cell with vacuum): from 43 s (40 atoms, 9 k-points) to 82 s (80 atoms, 2 k-points) on 16 vCPUs, summing to 3.0 min.", "r²SCAN relaxation in a fixed cell, 2 runs (6 k-points, cell with vacuum): 23 s (60 atoms, 7 steps) and 39 s (100 atoms, 6 steps) on 16 vCPUs (AMD EPYC).", "Together these used 12 vCPU-hours and 14 s of an H100.", "These runs were for 3 cuts of its faces together."]}}